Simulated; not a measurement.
{"formula": "MgHgZn2Se4", "space_group": "I-42m", "property": "point defect", "of": {"defect": "Se vacancy"}, "method": {"name": "HSE06 supercell at one k-point, with the atoms held where r²SCAN+rVV10 left them after a search in PBEsol, and corrected for its size", "program": "VASP 6.6.1, with our DFT code for the band gap and the permittivities, and pydefect 0.10.1 for the correction", "known_error": "Seven anion vacancies' levels were 0.5 eV from measured ones on average."}, "notes": ["Charges from +2 to −2 were calculated, in a supercell of 48 atoms whose images lie 10.9 Å apart. There, at one mean-value k-point, away from Γ, VASP relaxed 14 defect structures with PBEsol, and then, with r²SCAN+rVV10, the best at each charge that the defect held. A relaxation stops, often at its first step in the second functional, once it is predicted to gain under 4 meV more in the first or 8 meV in the second, and that gain is counted. One that runs out of steps may have up to 50 meV left. The size correction (after Kumagai and Oba) uses a static permittivity of 10.7 to 10.8 by axis.", "Only the nearest neighbours are listed, so longer bonds may be left out.", "The remaining notes are on the crystal's structure and ground state.", "The gap in r²SCAN+rVV10 is typically 20 to 30% too narrow, by our tests.", "With spin–orbit coupling a gap in r²SCAN+rVV10 is usually too narrow, so it needn't be nearer the real one than the gap without."], "values": {"host_band_gap_eV": 1.98, "stable_charges": [2, 0], "transition_levels": [{"charges": "+2/0", "above_valence_band_eV": 0.92, "below_conduction_band_eV": 1.06}]}, "structure": {"cell": {"a": 5.789, "c": 11.845}, "sites": [["Mg", "2a", 0, 0, 0], ["Hg", "2b", 0, 0, 0.5], ["Zn", "4d", 0, 0.5, 0.25], ["Se", "8i", 0.2421, 0.2421, 0.1352]], "relaxed_in": "r²SCAN+rVV10", "starting_structure": "a calculated one from the Alexandria database"}, "ground_state": {"method": "r²SCAN+rVV10", "program": "our DFT code", "energy_above_hull_meV_per_atom": 29, "magnetic_order": "none"}, "notes_on_the_results": {"notes": ["VASP then ran HSE06 on three of the defect's structures and on the perfect cell, with the atoms held. Those are the states that were stable in r²SCAN or might become so, and the hybrid hasn't tested any other charge. The valence-band top is the perfect cell's highest level, moved by r²SCAN's step from its k-point to the true top, and the gap of 2.0 eV is HSE06's by our DFT code. These values leave out spin–orbit coupling, which narrows the ground state's gap by 0.11 eV.", "As the Fermi level rises through the gap, the defect's charge goes from +2 to 0. (+2/0) lies 0.92 eV above the valence-band top and 1.06 eV below the conduction-band bottom. It takes more than one electron at once (negative U), and there the charge +1 lies 0.54 eV higher. No negative state was found to be stable in the gap.", "Counting from the valence-band top, the study from r²SCAN+rVV10's energies, in the same gap, has (+2/0) at 0.68 eV.", "At a charge of +2, its 2 nearest Zn (at first 2.46 Å away) move about 0.65 Å outwards, its nearest Mg (at first 2.55 Å away) moves about 0.55 Å outwards, and its nearest Hg (at first 2.65 Å away) moves about 0.55 Å outwards. At a charge of 0, one Hg atom nearby moves 1.4 Å towards the site, and then has 1 Mg at 2.81 Å, 3 Se at 3.01 to 3.23 Å and 1 Zn at 3.35 Å."]}, "run_times": {"this_property": ["Our DFT code, r²SCAN single point, 2 runs (8 atoms): 5 s (75 k-points) and 17 s (200 k-points) on 4 vCPUs (AMD EPYC).", "Our DFT code, r²SCAN single point with band energies, 2 runs (8 atoms, 75 k-points): 11 s (bands at 3 k-points) and 13 s (bands at 49 k-points) on 4 vCPUs (AMD EPYC).", "Our DFT code, HSE06 single point (8 atoms, 75 k-points): 39 s on 16 vCPUs (AMD EPYC).", "Our DFT code, r²SCAN single point with band energies (8 atoms, 5×5×5 k-mesh, bands at 4 k-points): 11 s on 4 vCPUs (AMD EPYC).", "Our DFT code, r²SCAN DFPT Γ-point phonons, permittivity and Born charges with their ground state (8 atoms, 147 k-points, further k-points of its own for the field's response): 54 s on 16 vCPUs (AMD EPYC).", "pydefect, finite-size charge corrections, 17 runs: 2 to 3 s each on 4 vCPUs (AMD EPYC), summing to 40 s.", "Its runs, timed or not, include those on the perfect crystal, and the semilocal search for the defect's structures."]}}